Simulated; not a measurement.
{"formula": "C18H18ClFeN", "space_group": "P-1", "property": "band gap", "method": {"name": "HSE06, without phonons or spin–orbit coupling, but for the values that name the coupling", "program": "dft", "known_error": "In our tests on crystals of molecules or rare-gas atoms, HSE06's gap was 2 to 4.6 eV narrower than our G₀W₀'s and 3.8 narrower than one measured band gap, though 0.3 above one edge of absorption."}, "notes": ["If this gap lies between the filled and the empty d levels of Fe, HSE06 may overstate it, since in pyrite it sets such levels over 1 eV farther apart than GW does (Zhang and Jiang, 2021, Front. Chem. 9, 747972).", "Coordinates of k are in the reciprocal axes of the conventional cell."], "structure": {"cell": {"a": 7.979, "b": 10.107, "c": 10.292, "alpha": 116.68, "beta": 90.22, "gamma": 107.57}, "sites": [["N", "2i", 0.2484, 0.323, 0.447], ["H", "2i", 0.0078, 0.7368, 0.9462], ["H", "2i", 0.0699, 0.4964, 0.8112], ["H", "2i", 0.0367, 0.7388, 0.4669], ["H", "2i", 0.0478, 0.3644, 0.3517], ["H", "2i", 0.0954, 0.0224, 0.6051], ["H", "2i", 0.1418, 0.2292, 0.2273], ["H", "2i", 0.196, 0.544, 0.0338], ["H", "2i", 0.2368, 0.2727, 0.8744], ["H", "2i", 0.2218, 0.6056, 0.5278], ["H", "2i", 0.2543, 0.1621, 0.5176], ["H", "2i", 0.2641, 0.4333, 0.3133], ["H", "2i", 0.2995, 0.9905, 0.1057], ["H", "2i", 0.3678, 0.9252, 0.4871], ["H", "2i", 0.4103, 0.1803, 0.4006], ["H", "2i", 0.4335, 0.3446, 0.6807], ["H", "2i", 0.467, 0.8076, 0.2178], ["H", "2i", 0.4676, 0.8177, 0.9776], ["H", "2i", 0.4755, 0.4304, 0.076], ["Fe", "2i", 0.12, 0.8085, 0.2352], ["C", "2i", 0.022, 0.8221, 0.0602], ["C", "2i", 0.0324, 0.0521, 0.7022], ["C", "2i", 0.0588, 0.5958, 0.2313], ["C", "2i", 0.1074, 0.1827, 0.845], ["C", "2i", 0.1151, 0.7206, 0.379], ["C", "2i", 0.1445, 0.0334, 0.2922], ["C", "2i", 0.1767, 0.9553, 0.1445], ["C", "2i", 0.1719, 0.3389, 0.3291], ["C", "2i", 0.1997, 0.6172, 0.1498], ["C", "2i", 0.2733, 0.1752, 0.4185], ["C", "2i", 0.2848, 0.5936, 0.613], ["C", "2i", 0.2908, 0.8196, 0.3891], ["C", "2i", 0.3109, 0.4511, 0.5833], ["C", "2i", 0.3412, 0.7202, 0.7534], ["C", "2i", 0.3432, 0.7562, 0.2472], ["C", "2i", 0.4004, 0.447, 0.6994], ["C", "2i", 0.425, 0.7162, 0.8694], ["C", "2i", 0.4542, 0.5766, 0.8381], ["Cl", "2i", 0.3026, 0.8926, 0.7847]], "relaxed_in": "r²SCAN+rVV10", "starting_structure": "a measured one from the Crystallography Open Database"}, "values": {"band_gap_eV": 4.03, "gap_type": "indirect", "valence_top_at": "zone-boundary point k = (0, 0.5, −0.5)", "conduction_bottom_at": "zone-boundary point k = (0.5, 0, 0)", "least_direct_gap_eV": 4.12, "least_direct_gap_at": "Γ", "band_gap_with_spin_orbit_eV": 4.0}, "ground_state": {"method": "r²SCAN+rVV10", "program": "dft", "energy_above_hull_meV_per_atom": 211, "band_gap_eV": 3.09, "magnetic_order": "none"}, "notes_on_the_results": {"notes": ["The gap with spin–orbit coupling is HSE06's, less the 0.03 eV that the coupling takes from the gap in r²SCAN on this structure.", "The remaining notes are on the crystal's structure and ground state.", "Its volume ends 7% smaller than in the measured structure from which it began. The calculation leaves out thermal and zero-point expansion."]}, "run_times": {"this_property": ["HSE06 single point with band energies (78 atoms, 8 k-points, bands at 6 k-points): 57 s on 32 vCPUs (Intel Xeon).", "r²SCAN single point, 2 runs (78 atoms): 7 s (18 k-points) and 39 s (64 k-points) on 16 vCPUs (AMD EPYC).", "r²SCAN single point with band energies, 3 runs (78 atoms, 18 k-points): from 16 s (bands at 52 k-points) to 54 s (bands at 65 k-points) on 16 vCPUs, summing to 86 s.", "r²SCAN+SOC single point with band energies (78 atoms, 18 k-points, with a search for the band edges over many further k-points): 67 s on 16 vCPUs (Intel Xeon).", "Together these used 83 vCPU-minutes.", "Of these, the runs added for a study of the band edges with spin–orbit coupling (methods run: r²SCAN, r²SCAN+SOC) used 53 vCPU-minutes.", "A calculation may also rest on runs that weren't added for it."]}}